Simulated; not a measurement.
{"film": "amorphous InGaZnO₄ of low density (4.75 g/cm³)", "defect": "an oxygen vacancy", "series": "Oxygen vacancies in amorphous InGaZnO₄ of low density (4.75 g/cm³), from site to site", "method": "Plane-wave PAW DFT in our DFT code, at the one k-point (¼, ¼, ¼) and at the film's own fixed lattice. r²SCAN found the structures, with the middle of a smooth cutoff at 330 eV in the searches and then at 540 eV. HSE06, DD-PBE0 and HISS are single points at those structures, at 510 eV. DD-PBE0 has 1/ε∞ = 0.337 of exact exchange, by the film's calculated ε∞, and HISS is a double range-separated hybrid. An even number of electrons was relaxed without spin, and then tested for a lower magnetic state in r²SCAN, but in the hybrids only at saddles with a narrow gap. \"HSE06, relaxed\" is no single point, but has each structure converged again in HSE06. At each charge DFT relaxed starting structures about the site, and for a full shell that stayed there a learned potential proposed more. The lowest form at the site was taken, which needn't be the lowest in the cell. Where hops were searched, it then settled, step by step, into any lower minimum that it reaches with its electrons kept, either over less than 0.2 eV or, if that minimum is no hop away, by a way no higher than its lowest hop. Values are for the settled form unless they say otherwise. A vacancy lies at that O site of the perfect film which is left over when all O are matched to those by the least movement, so it can move while trapped electrons stay on some of the same metals. An ionised one often settles at another site, and its main level then includes that move. Annealing, which wasn't done, would let an ionised one find lower sites and the glass close up further about it, and so raise its levels. A formation energy has the Fermi level at the conduction edge, counts O from ½O₂ and H from ½H₂ at rest, and has Kumagai and Oba's correction for a charge's images. A level (q/q′) is the Fermi level at which those charges tie. Levels are counted from the same method's conduction edge in the perfect cell, with its atoms at rest, so a negative one is in the gap and a positive one in the band. That edge is at Γ, from a 2×2×2 mesh. Electrons that spread over more than a quarter of the atoms are the band's, and give no value. Atoms' shares and charges, lengths and harmonic wavenumbers are r²SCAN's. A free energy adds the ideal gas and three modes for each atom that comes or goes, and no other change in the film's vibrations or edges. To see whether the glass itself had relaxed, each full shell's form was undone, with any missing O put back in the best of up to 25 holes. A form one hop away wasn't, and may include such a gain. It's the end of one of the lowest few hops, and others may end lower. In, Ga and Zn count as bonded to O within 2.65, 2.35 and 2.5 Å, and to H within 2.45, 2.2 and 2.25. A bond to O is broken or made if it passes that by 0.15 Å on both sides. Coordinates are in Å from the O, the vacant site, the H or the middle of two H.", "film's_making": "The film is modelled by 8 cubic, periodic and stoichiometric cells of 168 atoms, with no surface and no hydrogen of their own. A learned potential cooled each from a melt, at 10 K/ps from 1,900 to 700 K, in a swollen box that it then released, which left it less dense, with wider voids. r²SCAN relaxed the cells to zero pressure, though a cube keeps a shear stress of about 1 GPa, and aged them: it put a vacancy (neutral, and +2) or a proton at each O, or a hydride beside each metal atom, relaxed, undid that and relaxed again, and kept any form that was over 0.04 eV lower with no O–O or metal–metal bond. A wider search can still find lower ones. A sputtered or ALD film isn't made so, and its structure may differ.", "known_errors": "At 34 sites r²SCAN's search was repeated with twice the effort and another seed. Of their 60 forms, 49 kept their energy within 0.05 eV. Seven came out lower, by up to 0.4 eV (about 30% of r²SCAN's gap), and four higher, by up to 0.75. Forms in five compositions were relaxed again in cells eight times as large, in r²SCAN at the lower cutoff and with no new search. Some bare vacancies then gave their electrons to the band, and fell by 0.4 to 1.5 eV (30% of r²SCAN's gap or more), so the small cell can hold forms that a film wouldn't. They were all three neutral ones whose filled level lay within 0.3 eV of the conduction edge, three of 13 from there to 0.7, and seven of nine at +1 within 0.6, but none of 13 deeper forms. With electrons kept at the defect, 39 levels moved by 0.05 eV (root mean square; 4% of that gap), and 81 formation energies by 0.06, but 20 others, in which more than five atoms move over 0.5 Å, by 0.18 (15%). At the same structures, 16 r²SCAN levels differed in VASP by 0.04 eV, and 40 formation energies by 0.07 (root mean squares; 3 and 5% of the gap). From each method's conduction edge, 29 levels lay on average 0.57 eV higher in r²SCAN than in the RPA with G₀W₀'s edge, and 0.40 higher in HSE06 (19 and 14% of G₀W₀'s gap). DD-PBE0's and HISS's differed from the RPA's by 2 and 5% of it (root mean squares), though their gaps are 17% wider. Where the ionised vacancy barely stays at its site, how far it settles depends on the search. ", "lab_check": "We found no measured thermodynamic level or formation energy of this defect in an amorphous film, so those and their trends with composition are unchecked. In crystalline ZnO, each method makes the vacancy deep, with no stable +1 charge, as is observed. Its filled level's depth there was 32% (1.0 eV) less than its absorption peak's energy in HSE06, which misses our bar of 0.8 eV, and 9 to 11% less in DD-PBE0 and HISS. With no bar set, 53 neutral vacancies' filled levels in amorphous InGaZnO₄ were compared with the mean optical depths of states in two sorts of transistor, which were put down to vacancies only by comparison with DFT. On average HSE06's were 17 and 31% too shallow, DD-PBE0's 36 and 13% too deep, and HISS's within 15%. HSE06's gap of amorphous InGaZnO₄ is 21% under measured ones, and DD-PBE0's and HISS's are 8 to 9% over.", "cell": {"atoms": "In24 Ga24 Zn24 O96", "side_Å": 13.91, "film's_density_g/cm³": 4.75}, "site": "cell 2, site 107 (InZn2), an O that was chosen at random, apart from its cell's others", "that_O_in_the_perfect_film": {"its_metals_(and_how_many_O_each_has)": "Zn at 1.83 Å (3 O), Zn at 1.94 Å (4 O), In at 2.03 Å (5 O)", "Bader_charge_e": -1.27, "electron's_potential_energy_over_the_mean_at_O_eV": 0.61, "atoms_within_3.5_Å_xyz": "O 0.00 0.00 0.00; Zn 1.38 0.58 -1.05; Zn -0.46 -1.88 -0.07; In -1.53 0.71 1.13; O -2.15 -1.44 1.25; O 0.39 -2.36 1.70; O 1.37 -0.62 -2.66; O 2.54 -1.73 -0.19; O -2.67 1.52 -0.39; Ga 2.09 -1.72 1.60; O -0.85 0.08 3.15; Ga -0.98 -1.68 2.72; O -1.01 -2.83 -1.58; O 3.03 1.36 -0.73"}, "cell's_gap_eV": {"r²SCAN": 1.58, "HSE06": 2.71, "DD-PBE0": 4.26, "HISS": 3.59, "HSE06, relaxed": 2.72}, "calculated_static_permittivity_in_the_correction": 8.0, "charges": [{"charge": "+2", "starting_structures": "27, of which 2 went to another place or bonding", "film's_change": {"furthest_move": "Zn by 1.06 Å", "move_over_0.5_Å": "2 Zn and 1 O", "bonds_made": "1 Zn–O"}, "atoms_within_3.5_Å_xyz": "In -1.92 0.52 1.20; Zn -0.58 -2.46 0.10; Zn 1.83 1.05 -1.89; O 0.39 -2.28 1.69; O -2.12 -1.60 1.23; O 2.47 -1.70 -0.20; O -2.59 1.49 -0.41; O 1.28 -0.61 -2.74; O -0.94 0.14 3.02; Ga 2.17 -1.79 1.60; O 2.91 1.49 -0.50; O -1.02 -2.78 -1.62; Ga -0.96 -1.67 2.79", "formation_energy_eV": {"r²SCAN": 4.13, "HSE06": 4.45, "DD-PBE0": 5.79, "HISS": 5.41, "HSE06, relaxed": 4.5}, "of_which_the_images'_correction_in_r²SCAN_eV": 0.68, "a_lower_form_one_hop_away": {"hop": "the vacancy moves", "barrier_in_r²SCAN_eV": 0.51, "formation_energy_eV": {"r²SCAN": 2.95, "HSE06": 3.31, "DD-PBE0": 4.7, "HISS": 4.3, "HSE06, relaxed": 3.36}}}, {"charge": "+1", "starting_structures": "3", "trapped_electrons": {"of_the_highest_filled_level": "In with 4 O has 37% (and gains 0.51 e), Zn with 3 O has 4% (and gains 0.07 e)", "closest_of_those_metals": "In–Zn at 4.20 Å, against 3.64 in the perfect film"}, "film's_change": {"furthest_move": "Zn by 0.90 Å", "move_over_0.5_Å": "1 Zn", "bonds_made": "1 Zn–O"}, "trapped_electrons'_Kohn–Sham_level_eV": {"r²SCAN": -0.67, "HSE06": -1.1, "DD-PBE0": -2.35, "HISS": -1.53, "HSE06, relaxed": -1.21}, "formation_energy_eV": {"r²SCAN": 3.78, "HSE06": 3.91, "DD-PBE0": 4.69, "HISS": 4.63, "HSE06, relaxed": 3.94}, "of_which_the_images'_correction_in_r²SCAN_eV": 0.17}, {"charge": "0", "starting_structures": "28", "trapped_electrons": {"of_the_highest_filled_level": "Zn with 2 O has 20% (and gains 0.49 e), In with 3 O has 18% (and gains 0.69 e)", "closest_of_those_metals": "Zn–In at 2.53 Å, against 3.64 in the perfect film"}, "film's_change": {"furthest_move": "Zn by 2.00 Å", "move_over_0.5_Å": "2 Zn, 1 In and 1 O", "bonds_broken": "1 In–O and 1 Zn–O", "bonds_made": "1 Zn–O"}, "atoms_within_3.5_Å_xyz": "In -0.92 1.26 1.23; Zn 1.58 1.22 0.86; Zn -0.77 -2.44 0.06; O 0.33 -2.28 1.62; O -2.52 1.33 -0.16; O 2.52 -1.55 -0.19; O -2.18 -1.72 1.19; Ga 2.07 -1.73 1.57; O -0.94 0.09 3.10; Ga -1.10 -1.64 2.67; O 2.99 1.50 -0.31; O 2.64 -0.01 2.11; O 1.07 -1.15 -3.05; O -1.07 -2.88 -1.67", "trapped_electrons'_Kohn–Sham_level_eV": {"r²SCAN": -1.43, "HSE06": -2.14, "DD-PBE0": -3.49, "HISS": -2.71, "HSE06, relaxed": -2.17}, "formation_energy_eV": {"r²SCAN": 2.87, "HSE06": 2.55, "DD-PBE0": 2.69, "HISS": 2.87, "HSE06, relaxed": 2.54}}], "level_(+2/0)_from_the_conduction_edge_eV": {"r²SCAN": -0.63, "HSE06": -0.95, "DD-PBE0": -1.55, "HISS": -1.27, "HSE06, relaxed": -0.98}, "that_level_with_the_lower_forms_one_hop_away_eV": {"r²SCAN": -0.04, "HSE06": -0.38, "DD-PBE0": -1.01, "HISS": -0.71, "HSE06, relaxed": -0.41}, "stable_charge_at_the_conduction_edge,_before_any_hop": {"r²SCAN": "0", "HSE06": "0", "DD-PBE0": "0", "HISS": "0", "HSE06, relaxed": "0"}, "those_methods_agree_on_it": true, "levels_with_every_charge_at_the_chosen_site_eV": {"(+2/+1)": {"r²SCAN": -0.35, "HSE06": -0.54, "DD-PBE0": -1.1, "HISS": -0.77, "HSE06, relaxed": -0.56}, "(+1/0)": {"r²SCAN": -0.91, "HSE06": -1.37, "DD-PBE0": -2.0, "HISS": -1.76, "HSE06, relaxed": -1.4}}, "correlation_energy_U_there,_the_second_electron's_level_less_the_first's_eV": {"r²SCAN": -0.56, "HSE06": -0.83, "DD-PBE0": -0.9, "HISS": -0.99, "HSE06, relaxed": -0.84}, "notes": ["At charge 0, the film doesn't go back once the defect is undone, but in r²SCAN stays 0.45 eV over where it began."], "note_on_the_runs": "A run of rough relaxations has up to four, with the time of all and the steps of the longest.", "run_times": ["rough r²SCAN relaxations of a search, in our DFT code, 25 runs (167 to 168 atoms): 79 to 830 s each on 8 vCPUs (AMD EPYC, Intel Xeon).", "relaxations with a learned potential, and not DFT, 2 runs (167 atoms): 6 to 7 s each on one shared H100.", "r²SCAN relaxation and single point, in our DFT code, 4 runs (167 to 168 atoms): 279 to 785 s each on 8 vCPUs (AMD EPYC).", "single points in HSE06, DD-PBE0, HISS, with the search for lower states, in our DFT code, 4 runs (167 to 168 atoms): 40 to 151 s each on one H200.", "HSE06 relaxation and single point, in our DFT code, 4 runs (167 to 168 atoms): 22 to 68 s each on one H200.", "rough r²SCAN relaxations of a search, in our DFT code (167 atoms): 258 s on 4 vCPUs (AMD EPYC).", "the molecule O₂ in each method, in our DFT code (2 atoms): 75 s on one H200.", "r²SCAN force constants by finite differences, in our DFT code (168 atoms): 330 s on 8 vCPUs (Intel Xeon).", "rough r²SCAN relaxations of a search, in our DFT code (168 atoms): 14 s on one H200.", "r²SCAN relaxation and single point, in our DFT code (168 atoms): 16 s on one H200.", "single points in r²SCAN, HSE06, DD-PBE0, HISS, with the search for lower states, in our DFT code (168 atoms): 138 s on one H200.", "single points in HSE06, with the search for lower states, in our DFT code (168 atoms): 42 s on one H200."]}